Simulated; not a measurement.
{"material": "amorphous SiO₂/largely crystalline HfO₂ with an oxide layer of 75% Li and 25% V", "family": "dipole layers between amorphous silica and largely crystalline hafnia", "design": {"dopant": "V", "codopant": "Li", "share": 75}, "added_cations_1e14_per_cm2": {"Li": 5.44, "V": 1.81}, "method": "Learned potentials made this structure. NEP89 quenched the two films, and PET-MAD relaxed them, and then, with every mass set to 25 u, melted the middle of the stack at 5000 K, held it at 3200 K for 4.5 ps, cooled it to 1400 K in 9 ps and then to 100 K, and relaxed it. r²SCAN at 500 eV (PAW, Γ point, dipole correction) then relaxed it for up to 12 steps, towards 0.12 eV/Å. Atoms tagged 0 stayed where the potentials put them, and those tagged 2 moved as one body. The undoped stacks' and crystalline oxides' values were calculated beforehand in the DFT code, with the same PAW files. A threshold shift is the vacuum step of a blank, which is the same stack with a layer of HfO₂, less this stack's.", "check_against_measurements": "This method missed its check: for six elements, differences between mean shifts were 0.32 V off, where 0.25 was allowed and predicting no change gives 0.44. That supports a large change's direction, and not its size. The other quantities are unchecked. No measured shift was compared for Li. No measured shift was compared for V.", "limits": "There is no silicon channel, gate metal or fixed charge, and the layer was put at the interface by hand. The potentials have no explicit long-range electrostatics. PET-MAD's energies favour large dipoles more than r²SCAN's do, so it probably exaggerates differences between layers. The slab's free faces can set its gap. The melt's height is fixed by an assumed volume for each oxide, which the added thickness mostly repeats.", "note": "This is one small glass. Its step scatters from glass to glass by 0.6 to 1.2 V, depending on the layer, so only the mean of many is a prediction. A state's shares are as the DFT code divides it among the atoms, and another division would give other shares.", "zero_of_the_shifts": "The blank only adds HfO₂ to HfO₂, which should shift nothing, yet its vacuum step lies 0.26 ± 0.05 V from that of the stack with no layer, for an unknown cause. So the zero of these shifts is unsure by about that much, and those from the blank were mostly more negative than the measured ones.", "threshold_shift_of_all_cells_V": {"mean": -0.813, "standard_error": 0.087, "cells": 126, "mean_from_the_stack_with_no_layer": -0.547}, "r2SCAN": {"vacuum_step_hafnia_less_silica_eV": 0.9, "slab_gap_eV": 2.105, "highest_filled_state_shares": {"O": 0.95, "Si": 0.0, "Hf": 0.05, "Li": 0.0, "V": 0.0}, "lowest_empty_state_shares": {"O": 0.28, "Si": 0.01, "Hf": 0.0, "Li": 0.01, "V": 0.69}, "threshold_shift_V": -2.425, "largest_force_left_eV_per_angstrom": 0.104, "dopants": {"Li": {"effective_coordination_number": 3.65, "oxygen_bond_angstrom": 1.997, "share_of_its_oxygens_on_Si": 0.57, "share_of_its_oxygens_on_Hf": 0.57}, "V": {"effective_coordination_number": 3.56, "oxygen_bond_angstrom": 1.69, "share_of_its_oxygens_on_Si": 0.38, "share_of_its_oxygens_on_Hf": 0.25}}, "Si_O_Si_bridges": 41, "oxygens_on_one_Si": 14, "O_O_bonds": 0}, "structure_from_the_learned_potentials": {"cell_angstrom": [10.5, 10.5, 28.0], "elements": "O Si Si O O O Si O O O O Si O Si Si O Si Si O O O Si Si O O O O O O O O O Si O O O Si Si O O O Si O O O O Si O Si O Si O O O O Si O O Si Si O O Si Si O O Si O Si O O O Hf O O Hf O O Hf O O O Hf Hf Hf O O Hf O O Hf O O Hf O O O Hf O O O O O O Hf Hf O O O O O O O O O O O Hf Hf O O O O O O Hf Hf O O Hf O O Hf Hf Hf O O O O Hf O Hf Hf Hf O Li Li O Li V O O O O Li Li O Li O V", "tags": "1101111001111010111110111011011110010100000000110000011001111100100100001221221122211221221112221111111221112112122212211121221222112222211112211111111111111111", "positions_angstrom": [[2.278, 1.076, 11.219], [1.868, 8.242, 9.485], [0.545, 3.571, 8.879], [1.852, 2.688, 9.33], [10.275, 3.84, 10.323], [8.241, 3.302, 11.86], [6.625, 3.202, 11.588], [4.433, 6.752, 5.293], [5.133, 9.379, 5.788], [8.645, 9.306, 10.443], [4.841, 5.52, 9.54], [9.468, 7.918, 10.681], [9.236, 1.056, 16.96], [8.955, 9.348, 6.929], [3.23, 6.715, 13.611], [5.259, 4.156, 5.348], [9.048, 4.458, 16.573], [5.63, 0.092, 12.094], [1.597, 9.652, 12.911], [4.435, 1.79, 9.73], [9.654, 7.398, 12.214], [8.358, 6.497, 8.183], [2.649, 10.115, 11.833], [1.641, 3.049, 14.171], [3.297, 3.467, 11.49], [4.256, 7.725, 7.73], [8.861, 6.68, 9.737], [8.301, 3.681, 15.321], [6.817, 6.023, 8.106], [5.734, 4.108, 12.604], [4.097, 10.433, 12.583], [1.776, 6.715, 12.833], [5.653, 0.712, 9.438], [9.848, 2.943, 7.905], [9.446, 10.3, 8.143], [3.537, 5.212, 14.135], [4.066, 5.213, 5.726], [2.995, 2.276, 10.419], [5.896, 3.523, 7.759], [5.955, 1.586, 5.833], [10.474, 4.151, 5.616], [6.244, 3.152, 6.213], [1.408, 8.662, 7.966], [2.59, 8.597, 5.725], [10.284, 9.016, 6.004], [8.441, 7.936, 7.503], [0.21, 6.778, 13.354], [9.601, 1.283, 10.343], [6.064, 0.06, 6.447], [7.864, 3.404, 6.026], [1.165, 8.214, 6.433], [2.559, 4.74, 5.279], [1.379, 4.453, 7.782], [7.292, 1.012, 9.4], [5.595, 10.047, 10.557], [1.242, 4.994, 6.23], [0.971, 6.608, 6.262], [2.587, 6.728, 9.429], [9.617, 2.61, 11.249], [8.702, 0.197, 9.554], [6.101, 1.694, 11.897], [6.662, 3.884, 10.094], [9.262, 3.897, 6.691], [3.867, 6.323, 8.52], [2.777, 9.173, 10.443], [5.434, 0.229, 7.947], [4.122, 8.143, 6.132], [0.47, 8.097, 10.212], [6.134, 4.733, 8.82], [9.126, 5.378, 7.333], [7.634, 10.082, 6.29], [3.843, 5.244, 7.326], [3.457, 3.345, 13.652], [5.591, 7.744, 20.904], [5.589, 10.468, 20.711], [4.069, 2.34, 17.222], [9.09, 7.744, 20.903], [7.342, 5.258, 22.666], [10.248, 3.487, 14.174], [3.718, 4.004, 18.29], [9.093, 10.467, 20.711], [0.34, 2.817, 22.716], [9.09, 3.965, 22.292], [2.026, 5.139, 18.656], [7.38, 2.108, 16.868], [3.839, 5.258, 22.666], [9.088, 2.493, 20.903], [3.556, 7.562, 16.885], [3.839, 8.066, 22.718], [7.34, 2.816, 22.721], [9.0, 10.304, 18.587], [0.166, 0.935, 19.08], [8.923, 6.059, 16.711], [9.092, 9.214, 22.294], [0.341, 8.066, 22.717], [0.341, 0.009, 22.668], [4.35, 6.807, 12.388], [0.383, 7.308, 16.967], [7.192, 9.125, 18.592], [4.457, 2.827, 15.21], [7.156, 6.35, 18.998], [9.403, 8.548, 17.612], [7.129, 6.32, 11.804], [0.339, 5.259, 22.666], [2.091, 3.964, 22.292], [7.46, 7.562, 17.361], [10.145, 5.215, 13.291], [7.409, 1.178, 18.905], [7.34, 0.007, 22.668], [4.091, 1.293, 19.029], [2.193, 1.819, 16.842], [9.092, 5.218, 20.708], [3.788, 6.461, 18.976], [2.091, 10.467, 20.711], [5.591, 5.218, 20.71], [5.591, 2.493, 20.905], [5.65, 1.016, 16.965], [5.591, 3.965, 22.293], [7.34, 6.629, 21.192], [0.083, 3.944, 16.173], [10.282, 2.156, 12.631], [1.807, 8.625, 16.797], [2.091, 2.492, 20.903], [7.392, 1.133, 15.031], [3.84, 2.817, 22.719], [3.84, 1.378, 21.194], [5.464, 5.25, 18.531], [7.341, 8.066, 22.72], [2.089, 5.218, 20.709], [2.091, 9.214, 22.293], [0.542, 6.558, 18.919], [4.438, 9.013, 17.803], [0.339, 6.628, 21.192], [5.591, 9.214, 22.294], [0.339, 1.378, 21.193], [2.09, 7.744, 20.901], [3.84, 0.008, 22.669], [0.718, 3.657, 18.813], [6.04, 3.663, 17.309], [0.449, 2.186, 17.561], [2.095, 6.042, 16.851], [7.339, 1.378, 21.194], [3.84, 6.629, 21.192], [5.509, 10.377, 18.622], [6.414, 6.107, 14.353], [8.801, 5.449, 11.772], [0.075, 0.202, 13.025], [8.664, 3.546, 17.843], [3.506, 5.416, 11.076], [7.658, 10.033, 14.527], [3.418, 7.753, 14.807], [7.279, 8.831, 15.716], [6.64, 9.814, 13.038], [5.548, 6.523, 16.933], [1.728, 8.928, 14.752], [5.713, 4.636, 15.559], [0.206, 7.387, 14.823], [9.415, 3.946, 19.442], [9.22, 9.949, 14.06], [5.924, 5.942, 12.826]]}, "structure_after_r2SCAN": {"cell_angstrom": [10.5, 10.5, 28.0], "elements": "O Si Si O O O Si O O O O Si O Si Si O Si Si O O O Si Si O O O O O O O O O Si O O O Si Si O O O Si O O O O Si O Si O Si O O O O Si O O Si Si O O Si Si O O Si O Si O O O Hf O O Hf O O Hf O O O Hf Hf Hf O O Hf O O Hf O O Hf O O O Hf O O O O O O Hf Hf O O O O O O O O O O O Hf Hf O O O O O O Hf Hf O O Hf O O Hf Hf Hf O O O O Hf O Hf Hf Hf O Li Li O Li V O O O O Li Li O Li O V", "tags": "1101111001111010111110111011011110010100000000110000011001111100100100001221221122211221221112221111111221112112122212211121221222112222211112211111111111111111", "positions_angstrom": [[2.396, 1.13, 11.242], [1.884, 8.276, 9.484], [0.545, 3.571, 8.879], [1.829, 2.652, 9.309], [10.283, 3.86, 10.307], [8.264, 3.299, 11.849], [6.652, 3.238, 11.568], [4.433, 6.752, 5.293], [5.133, 9.379, 5.788], [8.617, 9.321, 10.403], [4.837, 5.513, 9.529], [9.48, 7.962, 10.648], [9.378, 1.219, 16.776], [8.955, 9.348, 6.929], [3.3, 6.837, 13.483], [5.259, 4.156, 5.348], [9.128, 4.606, 16.45], [5.68, 0.12, 12.048], [1.66, 9.663, 12.84], [4.449, 1.848, 9.656], [9.663, 7.444, 12.173], [8.358, 6.497, 8.183], [2.734, 10.137, 11.796], [1.728, 3.263, 14.039], [3.319, 3.576, 11.365], [4.256, 7.725, 7.73], [8.945, 6.701, 9.694], [8.379, 3.85, 15.182], [6.817, 6.023, 8.106], [5.774, 4.199, 12.53], [4.174, 10.386, 12.569], [1.838, 6.74, 12.703], [5.666, 0.764, 9.416], [9.848, 2.943, 7.905], [9.446, 10.3, 8.143], [3.712, 5.358, 14.014], [4.066, 5.213, 5.726], [3.027, 2.329, 10.373], [5.896, 3.523, 7.759], [5.955, 1.586, 5.833], [10.474, 4.151, 5.616], [6.244, 3.152, 6.213], [1.408, 8.662, 7.966], [2.59, 8.597, 5.725], [10.284, 9.016, 6.004], [8.441, 7.936, 7.503], [0.281, 6.845, 13.268], [9.61, 1.296, 10.328], [6.064, 0.06, 6.447], [7.864, 3.404, 6.026], [1.165, 8.214, 6.433], [2.559, 4.74, 5.279], [1.379, 4.453, 7.782], [7.305, 1.051, 9.358], [5.607, 10.088, 10.51], [1.242, 4.994, 6.23], [0.971, 6.608, 6.262], [2.584, 6.745, 9.424], [9.639, 2.625, 11.237], [8.701, 0.22, 9.542], [6.069, 1.747, 11.843], [6.711, 3.881, 10.059], [9.262, 3.897, 6.691], [3.867, 6.323, 8.52], [2.826, 9.232, 10.376], [5.434, 0.229, 7.947], [4.122, 8.143, 6.132], [0.49, 8.2, 10.224], [6.134, 4.733, 8.82], [9.126, 5.378, 7.333], [7.634, 10.082, 6.29], [3.843, 5.244, 7.326], [3.559, 3.485, 13.54], [5.727, 7.872, 20.714], [5.726, 10.596, 20.52], [4.193, 2.452, 17.078], [9.226, 7.872, 20.712], [7.478, 5.386, 22.475], [10.312, 3.582, 14.094], [3.843, 4.114, 18.148], [9.229, 10.595, 20.521], [0.476, 2.945, 22.525], [9.226, 4.093, 22.102], [2.149, 5.229, 18.482], [7.492, 2.243, 16.708], [3.976, 5.386, 22.475], [9.224, 2.621, 20.712], [3.69, 7.657, 16.758], [3.976, 8.194, 22.527], [7.476, 2.944, 22.53], [9.141, 10.444, 18.412], [0.325, 1.036, 18.887], [9.03, 6.209, 16.557], [9.228, 9.342, 22.104], [0.477, 8.194, 22.527], [0.477, 0.137, 22.478], [4.368, 6.94, 12.212], [0.512, 7.43, 16.853], [7.352, 9.257, 18.454], [4.546, 2.892, 15.04], [7.266, 6.48, 18.808], [9.532, 8.693, 17.431], [7.108, 6.379, 11.549], [0.475, 5.387, 22.475], [2.227, 4.092, 22.102], [7.574, 7.705, 17.224], [10.198, 5.294, 13.193], [7.538, 1.309, 18.702], [7.476, 0.135, 22.477], [4.216, 1.386, 18.831], [2.322, 1.952, 16.643], [9.228, 5.346, 20.518], [3.92, 6.598, 18.748], [2.227, 10.595, 20.52], [5.727, 5.346, 20.519], [5.727, 2.621, 20.715], [5.784, 1.139, 16.776], [5.727, 4.093, 22.102], [7.476, 6.757, 21.002], [0.159, 4.076, 16.048], [10.357, 2.193, 12.59], [1.956, 8.733, 16.7], [2.227, 2.62, 20.712], [7.551, 1.259, 14.846], [3.977, 2.945, 22.528], [3.976, 1.506, 21.003], [5.588, 5.358, 18.354], [7.477, 8.194, 22.529], [2.226, 5.346, 20.519], [2.227, 9.342, 22.103], [0.664, 6.661, 18.751], [4.689, 9.099, 17.557], [0.476, 6.756, 21.001], [5.727, 9.342, 22.104], [0.475, 1.506, 21.002], [2.226, 7.872, 20.711], [3.976, 0.136, 22.478], [0.825, 3.771, 18.641], [6.129, 3.776, 17.117], [0.592, 2.295, 17.398], [2.2, 6.134, 16.672], [7.476, 1.506, 21.004], [3.976, 6.757, 21.001], [5.668, 10.501, 18.439], [6.522, 6.315, 14.109], [8.81, 5.552, 11.788], [0.21, 0.286, 12.965], [8.716, 3.714, 17.714], [3.356, 5.532, 11.041], [7.796, 10.145, 14.386], [3.492, 7.887, 14.655], [7.376, 8.989, 15.583], [6.772, 9.878, 12.91], [5.687, 6.57, 16.708], [1.849, 9.03, 14.693], [5.851, 4.894, 15.444], [0.33, 7.478, 14.714], [9.545, 4.067, 19.283], [9.358, 9.997, 13.929], [5.937, 6.062, 12.635]]}, "run_times": ["melt and quench of 2 cells with the learned potential PET-MAD, 64 runs (160 atoms): 2,052 to 5,844 s each on 4 vCPUs (AMD EPYC, Intel Xeon).", "r²SCAN relaxation, 127 runs (160 atoms): 99 to 671 s each on 16 vCPUs (AMD EPYC, Intel Xeon).", "HSE06 single point, 4 runs (160 atoms): 463 to 882 s each on 16 vCPUs (AMD EPYC, Intel Xeon)."]}